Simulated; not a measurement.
{"material": "amorphous Ge₄₁Se₅₉", "family": "selector and phase-change alloys", "design": {"base": "Se", "second": "Ge", "second_percent": 41, "third": null, "third_percent": 0, "fourth": null, "fourth_percent": 0}, "nominal_atomic_percent": {"Ge": 41.0, "Se": 59.0}, "method": "One cell of this glass, which learned potentials quenched from the melt and DFT then relaxed. One cell's values scatter about the glass's. The melts were cooled under a load, which was chosen to bring six trial glasses near their measured densities. So fast a quench leaves more disorder than a real glass has, and the composition may really crystallise or unmix. VASP then calculated the cells in r²SCAN+rVV10 at one k-point, without spin. A cell counts as relaxed if no force is over 0.15 eV/Å. A learned potential proposes how the ions follow a strain or a field, and directions in which it slides are pinned. That can leave one cell's modulus a fifth too high. The moduli are Voigt's averages, an upper bound. Neighbours are counted within 0.4 Å of the sum of their covalent radii but not across four-membered rings, and their means are over the atoms. The mean bond length averages each kind of bond's median. The formation energy is from the elements' crystals and molecules, whose runs had their own cutoff and k-meshes, with no correction. The electrons' responses are plain r²SCAN's. The spectrum is of independent electrons on a finer mesh, with the empty bands raised by HSE06's shift. Tauc's line is fitted where α is 100,000 to 400,000 per cm. The index is at 1550 nm, from that spectrum alone. The index leaves out the defects' absorption, below the Tauc gap or under 0.25 eV in r²SCAN. A nearly gapless cell's index can be a fifth from the others'.", "check_against_measurements": {"summary": "Against measurements on chalcogenide films and glasses, this method's mean error, and its root-mean-square error in a change, were: density 3% low and 4% (32 cases, and 1 with no value); Young's modulus 14% low and 20% (32 cases); index 7% high and 11% (18 cases); dielectric constant κ 4% high and 24% (8 cases, and 2 with no value); Tauc gap 22% low and 29% (27 cases). Over amorphous materials of all sorts, they were 1% high and 2% for 50 bond lengths, and 1% high and 13% for 53 coordination numbers. Between like materials the Tauc gap did no better than predicting no change. There were too few cases to judge dielectric constant κ. No formation energy or thermal conductivity was compared.", "properties": {"density": {"bar": "met", "least_change_taken_as_resolved": "10%"}, "Young's modulus": {"bar": "missed, with an error in a change of 20%, against a bar of 13% and 44% for predicting no change", "least_change_taken_as_resolved": "22%"}, "refractive index": {"bar": "missed, with an error in a change of 11%, against a bar of 3.5% and 22% for predicting no change", "least_change_taken_as_resolved": "13%"}, "mean bond length": {"bar": "missed, with an error in a change of 2.7% among films, against a bar of 2% and 22% for predicting no change", "least_change_taken_as_resolved": "4%"}, "mean coordination number": {"bar": "missed, with an error in a change of 13% (15% among films), against a bar of 10% and 69% for predicting no change", "least_change_taken_as_resolved": "17%"}}, "failed": {"Tauc gap, between like materials": "an error in a change of 29%, against a bar of 9% and 24% for predicting no change"}}, "atoms_in_the_cell": {"Ge": 41, "Se": 59}, "density_g_per_cm3": 4.43, "youngs_modulus_gpa": 20.277, "mean_coordination": 2.8, "mean_bond_length_angstrom": 2.41, "formation_energy_ev_per_atom": -0.173, "bulk_modulus_gpa": 15.731, "shear_modulus_gpa": 7.889, "failures": [], "structure_from_the_learned_potential": {"cubic_cell_side_angstrom": 14.003, "positions_angstrom": {"Ge": [[7.831, 4.542, 8.506], [11.382, 2.632, 12.577], [12.072, 11.245, 7.415], [0.798, 12.505, 9.153], [10.766, 6.234, 12.818], [6.011, 7.777, 4.269], [1.364, 2.025, 9.58], [8.188, 1.254, 9.702], [8.871, 2.979, 5.316], [3.103, 9.763, 3.014], [0.187, 4.349, 7.073], [12.318, 0.921, 7.612], [4.026, 0.754, 9.627], [3.008, 4.452, 4.618], [5.404, 12.01, 9.585], [13.786, 9.215, 9.451], [6.55, 4.076, 5.07], [4.573, 10.359, 6.15], [12.644, 8.749, 0.558], [6.583, 5.465, 11.734], [3.658, 13.754, 2.433], [10.239, 6.668, 2.151], [9.172, 13.465, 12.673], [4.401, 2.109, 2.826], [3.524, 5.798, 12.527], [13.606, 8.799, 2.959], [10.731, 0.857, 1.448], [10.642, 2.21, 3.535], [7.848, 0.711, 2.561], [13.538, 4.874, 4.201], [13.565, 7.743, 6.727], [9.862, 13.484, 5.653], [0.556, 12.105, 1.686], [7.361, 8.065, 8.44], [1.177, 7.898, 13.234], [4.318, 8.631, 10.973], [5.68, 13.244, 13.938], [8.386, 10.184, 5.925], [6.963, 10.922, 11.202], [13.104, 0.599, 0.612], [8.965, 8.843, 13.557]], "Se": [[9.281, 2.753, 7.851], [2.901, 11.339, 4.803], [4.519, 8.012, 6.065], [2.533, 0.93, 7.798], [1.246, 5.461, 12.653], [8.287, 8.039, 4.91], [1.444, 6.338, 6.745], [1.807, 7.84, 3.349], [5.389, 9.25, 2.517], [3.747, 12.885, 11.032], [6.118, 12.89, 2.277], [12.341, 6.22, 0.628], [10.824, 0.62, 11.374], [13.63, 2.496, 13.284], [3.866, 10.675, 8.375], [6.05, 0.087, 8.438], [13.784, 13.042, 6.887], [12.041, 4.658, 6.216], [2.502, 10.911, 1.012], [4.376, 6.179, 10.299], [6.492, 11.554, 5.545], [7.812, 0.736, 5.234], [3.669, 0.392, 0.029], [7.12, 0.661, 12.679], [10.27, 13.313, 7.979], [6.064, 5.232, 7.112], [1.018, 2.935, 5.342], [0.744, 0.395, 2.354], [6.068, 5.633, 3.29], [8.712, 6.244, 0.039], [9.01, 9.963, 8.156], [3.262, 2.565, 10.929], [12.308, 3.537, 2.596], [5.838, 10.956, 13.286], [12.207, 7.992, 4.798], [2.78, 3.73, 2.262], [5.144, 4.405, 13.447], [6.593, 2.74, 2.083], [13.858, 0.43, 10.386], [12.577, 11.218, 9.935], [4.682, 2.537, 5.257], [10.845, 8.36, 11.904], [3.766, 7.997, 13.449], [11.823, 0.616, 4.933], [9.11, 6.397, 9.032], [7.055, 8.577, 10.997], [9.225, 11.582, 11.234], [13.461, 12.447, 13.622], [9.734, 2.665, 0.228], [10.358, 9.133, 1.707], [9.939, 11.402, 4.57], [0.146, 4.014, 9.39], [11.032, 4.522, 11.192], [1.494, 9.114, 11.05], [6.769, 3.32, 10.261], [13.507, 11.139, 3.534], [0.704, 9.77, 7.286], [9.827, 12.716, 0.783], [12.361, 7.444, 8.772]]}}, "structure_relaxed_by_dft": {"cubic_cell_side_angstrom": 14.199, "positions_angstrom": {"Ge": [[7.984, 4.64, 8.838], [11.45, 2.806, 12.674], [12.439, 11.079, 7.33], [0.732, 12.612, 9.109], [10.924, 6.445, 13.041], [6.13, 7.874, 4.389], [1.209, 2.012, 9.637], [8.75, 1.262, 9.487], [9.205, 3.092, 5.46], [3.211, 9.924, 3.101], [0.184, 4.413, 7.068], [12.632, 0.881, 7.649], [3.845, 0.62, 9.829], [3.208, 4.47, 4.849], [5.21, 12.089, 9.829], [13.881, 9.204, 9.586], [6.822, 4.166, 5.319], [4.604, 10.427, 6.32], [12.855, 8.913, 0.562], [6.7, 5.434, 11.929], [3.731, 14.055, 2.585], [10.48, 6.764, 2.231], [9.075, 13.812, 12.674], [4.615, 2.177, 2.933], [3.639, 5.797, 12.75], [13.916, 8.933, 2.91], [10.998, 0.786, 1.29], [10.694, 2.18, 3.381], [8.044, 0.719, 2.812], [13.864, 4.777, 4.062], [13.716, 7.746, 6.712], [10.008, 13.769, 5.828], [0.686, 12.328, 1.612], [7.336, 8.218, 8.688], [1.175, 7.858, 13.361], [4.393, 8.708, 11.224], [5.755, 13.545, 0.054], [8.413, 10.379, 6.122], [6.885, 11.171, 11.405], [13.304, 0.556, 0.364], [9.172, 9.053, 13.892]], "Se": [[9.73, 3.153, 8.106], [2.931, 11.408, 4.971], [4.596, 8.068, 6.158], [2.452, 0.929, 7.912], [1.364, 5.402, 12.899], [8.385, 8.247, 5.058], [1.46, 6.416, 6.795], [1.911, 7.975, 3.327], [5.494, 9.351, 2.627], [3.51, 12.955, 11.255], [6.164, 13.163, 2.406], [12.545, 6.362, 0.627], [10.682, 0.876, 11.318], [13.737, 2.447, 13.147], [3.864, 10.58, 8.564], [5.838, 14.111, 8.713], [13.903, 13.087, 6.81], [12.305, 4.808, 6.089], [2.699, 11.135, 1.095], [4.51, 6.257, 10.529], [6.488, 11.717, 5.766], [7.991, 0.861, 5.526], [3.683, 0.396, 0.139], [7.037, 0.798, 12.876], [10.5, 13.687, 8.164], [6.242, 5.288, 7.363], [1.129, 2.956, 5.445], [0.669, 0.458, 2.202], [6.304, 5.702, 3.486], [8.894, 6.434, 0.108], [9.028, 10.093, 8.355], [3.045, 2.467, 11.102], [12.593, 3.414, 2.549], [6.01, 11.251, 13.602], [12.45, 8.182, 4.743], [3.023, 3.887, 2.461], [5.201, 4.335, 13.627], [6.857, 2.74, 2.195], [13.799, 0.366, 10.238], [12.724, 11.282, 9.914], [4.922, 2.58, 5.385], [10.944, 8.57, 12.093], [3.755, 8.014, 13.687], [11.886, 0.586, 4.839], [9.069, 6.61, 9.448], [7.07, 8.815, 11.276], [9.062, 12.036, 11.089], [13.821, 12.562, 13.691], [9.911, 2.706, 0.209], [10.609, 9.253, 1.838], [9.973, 11.636, 4.809], [14.194, 4.006, 9.385], [11.186, 4.766, 11.371], [1.469, 8.999, 11.072], [7.034, 3.322, 10.56], [13.767, 11.304, 3.408], [0.629, 9.808, 7.4], [9.909, 12.955, 0.477], [12.404, 7.527, 8.706]]}}, "run_times": ["melt and quench on a learned NEP in LAMMPS, and an anneal on PET-MAD-S 1.6, 6 runs (100 atoms): 1,104 to 1,152 s each on 4 vCPUs (AMD EPYC).", "r²SCAN+rVV10 relaxation in VASP, 6 runs (100 atoms): 402 to 2,076 s each on 16 vCPUs (AMD EPYC, Intel Xeon).", "r²SCAN response to a field in VASP, 4 runs (100 atoms): 1,313 to 1,705 s each on 16 vCPUs (AMD EPYC).", "r²SCAN+rVV10 force constants in VASP, 4 runs (100 atoms): 468 to 787 s each on 16 vCPUs (AMD EPYC).", "r²SCAN+rVV10 elastic constants in VASP, 6 runs (100 atoms): 638 to 1,880 s each on 16 vCPUs (AMD EPYC, Intel Xeon).", "HSE06 levels in VASP, 4 runs (100 atoms): 142 to 211 s each on 16 vCPUs (AMD EPYC).", "r²SCAN optical spectrum in VASP, 4 runs (100 atoms): 346 to 645 s each on 16 vCPUs (AMD EPYC, Intel Xeon)."]}